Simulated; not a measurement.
{"formula": "NaHg2AlF8", "space_group": "C2/m", "property": "effective masses", "method": {"name": "r²SCAN without spin–orbit coupling or phonons, as the bare bands' conductivity masses, averaged over each edge's carriers at 300 K", "program": "The DFT code and BoltzTraP2 26.3.1", "known_error": "We have no test on bands as narrow as its holes', whose masses depend strongly on the functional, and whose real carriers often hop as small polarons, while in our tests the electrons' masses of 12 semiconductors were 8% off HSE06's."}, "notes": ["A carrier's mass is the harmonic mean over directions.", "The distance to the next band is the least at one k-point, among the states within 0.1 eV of the edge.", "Spin–orbit coupling on its heavy atoms can change the masses markedly.", "Values are capped at 50 mₑ. A heavier mass is only rough, and the interpolation's noise can make it far too light.", "Coordinates of k are in the reciprocal axes of the conventional cell.", "The remaining notes are on the crystal's structure and ground state.", "The gap of a halide in r²SCAN is typically 25 to 35% too narrow, by our tests.", "With spin–orbit coupling a gap in r²SCAN is usually too narrow, so it needn't be nearer the real one than the gap without."], "structure": {"cell": {"a": 7.006, "b": 7.005, "c": 6.833, "beta": 92.64}, "sites": [["Na", "2a", 0, 0, 0], ["Hg", "4i", 0.4572, 0, 0.7433], ["Al", "2c", 0, 0, 0.5], ["F", "4i", 0.2617, 0, 0.4804], ["F", "4i", 0.3082, 0, 0.0294], ["F", "8j", 0.0229, 0.1754, 0.6931]], "relaxed_in": "r²SCAN", "starting_structure": "a calculated one from the Alexandria database"}, "values": {"electron_mass_mₑ": 0.59, "electron_masses_by_direction_mₑ": {"at 20° from the normal to the ab plane": 0.52, "along b": 0.61, "at 20° from a": 0.67}, "electron_density_of_states_mass_mₑ": 0.59, "effective_density_of_conduction_states_at_300_K_per_cm3": 1.1e+19, "conduction_bottom_at": "Γ", "distance_to_the_next_conduction_band_eV": 2.41, "hole_mass_mₑ": 4.4, "hole_masses_by_direction_mₑ": {"along c": 2.8, "along b": 3.3, "along a": "over 50"}, "hole_density_of_states_mass_mₑ": 9.2, "effective_density_of_valence_states_at_300_K_per_cm3": 7e+20, "valence_top_at": "zone-boundary point k = (0.5, 0.5, 0)", "distance_to_the_next_valence_band_eV": 0.21}, "ground_state": {"method": "r²SCAN", "program": "dft", "energy_above_hull_meV_per_atom": 52, "magnetic_order": "none"}, "notes_on_the_results": {"notes": ["Holes, whose edge lies at the zone-boundary point k = (0.5, 0.5, 0): 2.80 mₑ along c, 3.33 along b and 57 along a, with a harmonic mean of 4.44. Their density-of-states mass, with all bands and valleys, is 9.23 mₑ. At the edge's own wavevector, the next band lies 0.29 eV lower. Among the states within 0.1 eV of the edge, that vertical distance falls to about 0.21 eV."]}, "run_times": {"this_property": ["r²SCAN single point with band energies (12 atoms, 64 k-points, bands at 86 k-points): 23 s on 4 vCPUs (Intel Xeon).", "r²SCAN single point with band energies, 4 runs (12 atoms, 64 k-points): from 6 s (bands at 320 k-points) to 14 s (bands at 303 k-points) on 16 vCPUs, summing to 35 s.", "BoltzTraP2, band interpolation and Boltzmann transport (12 atoms, 3 bands, 612 irreducible k-points): 5 s on 4 vCPUs (AMD EPYC).", "Together these used 11 vCPU-minutes."]}}